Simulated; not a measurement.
{"material": "amorphous SiO₂/largely crystalline HfO₂ with an oxide layer of 75% Ba and 25% Nb", "family": "dipole layers between amorphous silica and largely crystalline hafnia", "design": {"dopant": "Nb", "codopant": "Ba", "share": 75}, "added_cations_1e14_per_cm2": {"Ba": 5.44, "Nb": 1.81}, "method": "Learned potentials made this structure. NEP89 quenched the two films, and PET-MAD relaxed them, and then, with every mass set to 25 u, melted the middle of the stack at 5000 K, held it at 3200 K for 4.5 ps, cooled it to 1400 K in 9 ps and then to 100 K, and relaxed it. r²SCAN at 500 eV (PAW, Γ point, dipole correction) then relaxed it for up to 12 steps, towards 0.12 eV/Å. Atoms tagged 0 stayed where the potentials put them, and those tagged 2 moved as one body. The undoped stacks' and crystalline oxides' values were calculated beforehand in the DFT code, with the same PAW files. A threshold shift is the vacuum step of a blank, which is the same stack with a layer of HfO₂, less this stack's.", "check_against_measurements": "This method missed its check: for six elements, differences between mean shifts were 0.32 V off, where 0.25 was allowed and predicting no change gives 0.44. That supports a large change's direction, and not its size. The other quantities are unchecked. No measured shift was compared for Ba. No measured shift was compared for Nb.", "limits": "There is no silicon channel, gate metal or fixed charge, and the layer was put at the interface by hand. The potentials have no explicit long-range electrostatics. PET-MAD's energies favour large dipoles more than r²SCAN's do, so it probably exaggerates differences between layers. The slab's free faces can set its gap. The melt's height is fixed by an assumed volume for each oxide, which the added thickness mostly repeats.", "note": "This is one small glass. Its step scatters from glass to glass by 0.6 to 1.2 V, depending on the layer, so only the mean of many is a prediction. A state's shares are as the DFT code divides it among the atoms, and another division would give other shares.", "zero_of_the_shifts": "The blank only adds HfO₂ to HfO₂, which should shift nothing, yet its vacuum step lies 0.26 ± 0.05 V from that of the stack with no layer, for an unknown cause. So the zero of these shifts is unsure by about that much, and those from the blank were mostly more negative than the measured ones.", "threshold_shift_of_all_cells_V": {"mean": -1.18, "standard_error": 0.075, "cells": 127, "mean_from_the_stack_with_no_layer": -0.92}, "r2SCAN": {"vacuum_step_hafnia_less_silica_eV": 0.52, "slab_gap_eV": 2.684, "highest_filled_state_shares": {"Si": 0.0, "O": 0.93, "Hf": 0.05, "Nb": 0.0, "Ba": 0.02}, "lowest_empty_state_shares": {"Si": 0.4, "O": 0.58, "Hf": 0.0, "Nb": 0.0, "Ba": 0.02}, "threshold_shift_V": -2.315, "largest_force_left_eV_per_angstrom": 0.134, "dopants": {"Ba": {"effective_coordination_number": 5.34, "oxygen_bond_angstrom": 2.69, "share_of_its_oxygens_on_Si": 0.65, "share_of_its_oxygens_on_Hf": 0.26}, "Nb": {"effective_coordination_number": 4.23, "oxygen_bond_angstrom": 1.884, "share_of_its_oxygens_on_Si": 0.25, "share_of_its_oxygens_on_Hf": 0.38}}, "Si_O_Si_bridges": 42, "oxygens_on_one_Si": 11, "O_O_bonds": 0}, "structure_from_the_learned_potentials": {"cell_angstrom": [10.5, 10.5, 30.0], "elements": "Si O O Si O O Si O O O O O O O O O O O Si Si O Si O O O O Si Si O O Si O O Si Si O Si O Si Si O O O O Si Si O O O O O O O Si Si O O O Si Si Si O O Si O O O Si O O O Si O O O O Hf O O O O Hf O O O O Hf O O O O O O Hf O Hf O O Hf O O O O Hf Hf Hf Hf Hf O Hf Hf Hf Hf O Hf Hf Hf O Hf O O O O Hf O Hf O O O O O O O O O O Hf O O Hf O Hf O O O Nb Ba O O Ba Ba O O Nb Ba O O Ba Ba O O O O", "tags": "0010011010001101100100001001101110110010011110000110110111001001011101011112112111121122221212222122122211212111212211221112211122121222112221121111111111111111111", "positions_angstrom": [[9.808, 4.388, 6.207], [6.827, 3.411, 8.001], [8.947, 6.605, 12.326], [0.954, 9.727, 6.654], [6.502, 7.398, 5.658], [4.5, 1.727, 11.608], [3.012, 4.504, 9.413], [2.878, 5.903, 8.563], [8.261, 7.522, 10.007], [0.759, 0.532, 5.669], [5.803, 4.938, 6.21], [9.678, 7.114, 7.662], [4.844, 6.752, 12.127], [5.253, 9.677, 13.554], [9.866, 4.404, 7.822], [3.809, 8.201, 9.895], [10.328, 0.824, 11.799], [4.779, 7.23, 7.496], [6.358, 0.833, 6.642], [9.467, 10.064, 11.204], [8.28, 4.0, 5.813], [10.03, 7.358, 6.099], [0.396, 3.266, 5.714], [7.738, 0.859, 7.541], [5.748, 5.261, 10.031], [0.888, 8.255, 5.973], [6.811, 3.658, 6.404], [9.535, 7.102, 10.95], [3.103, 10.199, 11.946], [4.859, 0.7, 7.358], [10.483, 4.371, 9.353], [3.137, 0.804, 14.418], [5.401, 4.09, 12.427], [3.263, 0.778, 7.793], [5.869, 3.76, 9.28], [3.345, 4.933, 10.948], [3.914, 7.117, 8.839], [10.159, 9.804, 7.676], [5.856, 2.561, 11.965], [6.037, 6.415, 6.854], [4.265, 3.652, 8.82], [0.288, 3.295, 12.865], [6.422, 2.763, 10.412], [1.544, 3.95, 9.169], [3.714, 10.058, 13.556], [0.844, 1.93, 6.519], [7.196, 6.24, 8.012], [6.655, 10.052, 5.661], [10.175, 5.834, 5.532], [1.926, 2.104, 11.199], [10.303, 5.854, 10.143], [2.39, 1.992, 7.082], [10.353, 8.558, 11.015], [3.158, 1.073, 11.033], [7.415, 8.677, 6.056], [8.272, 9.671, 12.141], [10.022, 3.173, 10.376], [3.263, 0.781, 9.423], [9.21, 0.554, 8.188], [8.287, 7.394, 8.43], [0.358, 2.35, 11.561], [6.299, 2.237, 5.798], [8.869, 8.301, 5.411], [8.531, 6.433, 13.938], [10.222, 1.77, 7.719], [7.0, 6.118, 14.212], [6.79, 1.943, 13.05], [4.898, 5.32, 11.504], [7.6, 8.695, 7.698], [8.993, 0.155, 9.737], [2.43, 9.941, 7.322], [0.394, 4.52, 13.942], [6.534, 2.708, 19.952], [0.901, 3.888, 15.379], [2.801, 8.861, 14.244], [6.246, 9.051, 24.578], [5.982, 4.418, 18.884], [0.859, 8.172, 18.801], [2.747, 9.054, 24.579], [9.614, 2.676, 20.391], [9.757, 8.0, 20.824], [9.758, 9.379, 19.366], [6.078, 4.709, 16.995], [4.492, 6.648, 22.575], [8.002, 5.265, 19.081], [4.256, 5.584, 18.936], [4.49, 2.65, 24.151], [9.744, 6.612, 24.536], [0.994, 9.373, 22.766], [2.744, 3.799, 24.589], [6.14, 5.511, 20.846], [6.242, 1.357, 24.522], [1.285, 5.79, 13.67], [2.744, 10.488, 23.046], [0.986, 1.402, 22.566], [6.246, 10.488, 23.049], [4.49, 1.398, 22.566], [0.952, 0.155, 18.985], [9.745, 10.492, 23.052], [9.746, 9.056, 24.584], [9.82, 5.497, 20.934], [4.495, 9.371, 22.76], [7.994, 1.401, 22.57], [4.496, 7.904, 24.156], [1.004, 1.563, 20.392], [7.941, 1.42, 20.474], [0.992, 2.65, 24.156], [2.701, 4.188, 19.375], [6.239, 3.799, 24.579], [0.994, 6.89, 20.45], [7.972, 6.827, 20.419], [9.82, 4.295, 19.244], [7.997, 7.904, 24.157], [2.73, 8.023, 20.599], [6.242, 5.239, 23.055], [2.743, 5.24, 23.062], [4.534, 6.948, 20.427], [1.056, 2.979, 18.742], [0.995, 7.906, 24.161], [9.742, 1.36, 24.527], [0.995, 5.503, 18.88], [2.776, 0.247, 20.828], [6.228, 0.31, 20.929], [9.744, 5.242, 23.062], [7.997, 6.65, 22.574], [2.812, 9.435, 19.106], [9.767, 0.208, 20.953], [8.202, 8.133, 18.818], [7.995, 4.124, 22.769], [7.998, 9.373, 22.764], [2.66, 5.48, 20.95], [2.744, 6.611, 24.532], [6.43, 9.141, 16.883], [2.74, 1.357, 24.517], [0.993, 4.126, 22.774], [6.247, 6.609, 24.527], [6.306, 9.367, 18.783], [4.537, 0.212, 18.904], [4.49, 4.122, 22.764], [7.992, 2.653, 24.156], [9.742, 3.801, 24.588], [4.539, 1.581, 20.341], [4.328, 3.065, 18.888], [0.99, 6.653, 22.578], [9.104, 7.637, 14.799], [0.136, 2.591, 16.516], [8.002, 10.039, 14.77], [6.306, 8.023, 20.498], [9.355, 5.004, 14.298], [5.274, 7.175, 15.942], [6.006, 9.002, 11.297], [9.326, 3.65, 17.399], [9.429, 1.736, 15.528], [1.999, 10.278, 15.719], [7.208, 3.618, 15.055], [0.338, 9.643, 15.494], [2.69, 2.737, 20.752], [0.552, 7.102, 16.281], [2.273, 7.448, 12.129], [8.094, 0.201, 18.897], [1.627, 1.403, 16.635], [4.51, 8.206, 18.782], [2.718, 9.184, 17.024]]}, "structure_after_r2SCAN": {"cell_angstrom": [10.5, 10.5, 30.0], "elements": "Si O O Si O O Si O O O O O O O O O O O Si Si O Si O O O O Si Si O O Si O O Si Si O Si O Si Si O O O O Si Si O O O O O O O Si Si O O O Si Si Si O O Si O O O Si O O O Si O O O O Hf O O O O Hf O O O O Hf O O O O O O Hf O Hf O O Hf O O O O Hf Hf Hf Hf Hf O Hf Hf Hf Hf O Hf Hf Hf O Hf O O O O Hf O Hf O O O O O O O O O O Hf O O Hf O Hf O O O Nb Ba O O Ba Ba O O Nb Ba O O Ba Ba O O O O", "tags": "0010011010001101100100001001101110110010011110000110110111001001011101011112112111121122221212222122122211212111212211221112211122121222112221121111111111111111111", "positions_angstrom": [[9.808, 4.388, 6.207], [6.827, 3.411, 8.001], [8.878, 6.692, 12.304], [0.954, 9.727, 6.654], [6.502, 7.398, 5.658], [4.512, 1.759, 11.546], [3.006, 4.5, 9.409], [2.878, 5.903, 8.563], [8.247, 7.522, 9.995], [0.759, 0.532, 5.669], [5.803, 4.938, 6.21], [9.678, 7.114, 7.662], [4.773, 6.763, 12.11], [5.322, 9.693, 13.438], [9.866, 4.404, 7.822], [3.777, 8.238, 9.852], [10.342, 0.814, 11.754], [4.779, 7.23, 7.496], [6.358, 0.833, 6.642], [9.46, 10.067, 11.194], [8.28, 4.0, 5.813], [10.03, 7.358, 6.099], [0.396, 3.266, 5.714], [7.738, 0.859, 7.541], [5.72, 5.28, 10.025], [0.888, 8.255, 5.973], [6.811, 3.658, 6.404], [9.519, 7.118, 10.944], [3.149, 10.187, 11.877], [4.859, 0.7, 7.358], [10.483, 4.374, 9.356], [3.207, 0.842, 14.27], [5.375, 4.092, 12.408], [3.263, 0.778, 7.793], [5.868, 3.773, 9.285], [3.322, 4.92, 10.941], [3.914, 7.117, 8.839], [10.159, 9.804, 7.676], [5.864, 2.573, 11.954], [6.037, 6.415, 6.854], [4.265, 3.652, 8.82], [0.239, 3.265, 12.857], [6.456, 2.796, 10.411], [1.54, 3.956, 9.14], [3.778, 10.05, 13.488], [0.844, 1.93, 6.519], [7.196, 6.24, 8.012], [6.655, 10.052, 5.661], [10.175, 5.834, 5.532], [1.931, 2.108, 11.202], [10.285, 5.856, 10.141], [2.39, 1.992, 7.082], [10.338, 8.574, 10.971], [3.167, 1.085, 11.019], [7.415, 8.677, 6.056], [8.24, 9.685, 12.094], [10.034, 3.162, 10.355], [3.251, 0.799, 9.407], [9.21, 0.554, 8.188], [8.287, 7.394, 8.43], [0.357, 2.343, 11.553], [6.299, 2.237, 5.798], [8.869, 8.301, 5.411], [8.412, 6.454, 13.894], [10.222, 1.77, 7.719], [6.87, 6.143, 14.073], [6.788, 1.95, 13.04], [4.863, 5.324, 11.505], [7.6, 8.695, 7.698], [8.977, 0.154, 9.723], [2.43, 9.941, 7.322], [0.262, 4.55, 13.876], [5.907, 2.942, 19.679], [0.727, 3.98, 15.339], [2.909, 8.844, 14.172], [5.596, 9.309, 24.321], [5.339, 4.652, 18.658], [0.218, 8.41, 18.572], [2.098, 9.312, 24.323], [8.971, 2.913, 20.015], [9.114, 8.257, 20.596], [9.102, 9.605, 19.128], [5.545, 4.886, 16.772], [3.843, 6.906, 22.319], [7.364, 5.478, 18.834], [3.618, 5.832, 18.673], [3.841, 2.908, 23.895], [9.094, 6.87, 24.28], [0.345, 9.631, 22.51], [2.095, 4.057, 24.332], [5.498, 5.759, 20.584], [5.592, 1.616, 24.266], [1.15, 5.806, 13.516], [2.095, 10.746, 22.79], [0.337, 1.66, 22.31], [5.597, 10.747, 22.793], [3.841, 1.656, 22.309], [0.275, 0.421, 18.694], [9.096, 10.75, 22.796], [9.096, 9.314, 24.328], [9.191, 5.746, 20.654], [3.846, 9.629, 22.504], [7.345, 1.66, 22.314], [3.846, 8.162, 23.9], [0.357, 1.782, 20.151], [7.3, 1.662, 20.222], [0.342, 2.908, 23.9], [2.093, 4.446, 19.154], [5.59, 4.057, 24.323], [0.353, 7.132, 20.215], [7.337, 7.063, 20.17], [9.168, 4.571, 18.931], [7.348, 8.163, 23.9], [2.079, 8.281, 20.362], [5.593, 5.497, 22.799], [2.094, 5.498, 22.805], [3.89, 7.199, 20.183], [0.49, 3.154, 18.453], [0.346, 8.164, 23.905], [9.093, 1.618, 24.27], [0.402, 5.722, 18.636], [2.118, 0.501, 20.552], [5.571, 0.562, 20.665], [9.095, 5.5, 22.806], [7.348, 6.908, 22.318], [2.17, 9.67, 18.862], [9.127, 0.468, 20.695], [7.572, 8.348, 18.576], [7.346, 4.382, 22.513], [7.349, 9.631, 22.507], [2.041, 5.748, 20.703], [2.095, 6.869, 24.276], [5.857, 9.368, 16.656], [2.091, 1.615, 24.261], [0.344, 4.384, 22.518], [5.598, 6.867, 24.27], [5.66, 9.606, 18.54], [3.88, 0.471, 18.627], [3.84, 4.38, 22.508], [7.343, 2.911, 23.9], [9.092, 4.059, 24.332], [3.893, 1.813, 20.083], [3.695, 3.305, 18.656], [0.341, 6.911, 22.322], [8.936, 7.646, 14.808], [-0.138, 2.746, 16.507], [7.805, 10.156, 14.678], [5.675, 8.261, 20.246], [9.208, 5.005, 14.15], [5.04, 7.272, 15.572], [6.018, 8.948, 11.218], [8.98, 4.053, 17.009], [9.113, 1.754, 15.709], [1.792, 10.482, 15.402], [6.994, 3.689, 15.118], [0.265, 9.911, 14.709], [2.027, 2.994, 20.512], [0.466, 7.238, 16.172], [2.213, 7.508, 12.093], [7.441, 0.427, 18.66], [1.381, 1.535, 16.364], [3.861, 8.467, 18.569], [2.073, 9.301, 16.804]]}, "run_times": ["melt and quench of 2 cells with the learned potential PET-MAD, 64 runs (163 atoms): 2,901 to 10,385 s each on 4 vCPUs (AMD EPYC, Intel Xeon).", "r²SCAN relaxation, 127 runs (163 atoms): 127 to 1,508 s each on 16 vCPUs (AMD EPYC, Intel Xeon).", "HSE06 single point, 4 runs (163 atoms): 476 to 915 s each on 16 vCPUs (AMD EPYC, Intel Xeon)."]}